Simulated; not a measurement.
{"formula": "ZnSnSb0.75As1.25", "space_group": "I-42d", "property": "random alloy", "of": {"alloy": "ZnSn(Sb1-xAsx)2", "x": 0.625}, "method": {"name": "r²SCAN+rVV10 on a special quasirandom cell of 96 atoms, at 0 K and without the entropy of mixing; the gap is HSE06's without spin–orbit coupling, self-consistent on one k-point, plus what a dense mesh adds in the end members, and with degenerate band edges averaged", "program": "The DFT code, and icet 4.0 for the arrangement", "known_error": "In our tests on 14 alloys of tetrahedral semiconductors, the gap (with spin–orbit coupling, where that was calculated) was on average 0.2 eV narrower than the measured one (mostly at low temperature); outside the nitrides the bowing was on average 0.1 eV off, and usually too small; and six alloys' interaction parameters lay on average 0.03 eV from those fitted to phase diagrams, usually above."}, "notes": ["The distances are means over each shared site's 4 nearest atoms."], "structure": {"cell": {"a": 6.004, "c": 12.048}, "sites": [["Zn", "4a", 0, 0, 0], ["Sn", "4b", 0, 0, 0.5], [{"Sb": 0.375, "As": 0.625}, "8d", 0.2249, 0.25, 0.125]], "relaxed_in": "r²SCAN+rVV10", "starting_structure": "one between the relaxed ZnSnSb2 and ZnSnAs2, both begun in the structure of ZnSnSb2, which is a calculated one from the Materials Project"}, "values": {"band_gap_eV": 0.49, "band_gap_with_spin_orbit_eV": 0.35, "gap_type": "direct", "valence_top_at": "Γ", "conduction_bottom_at": "Γ", "bowing_at_this_x_eV": 0.85, "end_members_gaps_in_this_structure_eV": {"ZnSnSb2": 0.58, "ZnSnAs2": 0.76}, "mixing_energy_meV_per_atom": 18.2, "interaction_parameter_eV_per_shared_site": 0.156, "formation_energy_eV_per_atom": -0.168, "density_g_per_cm3": 5.64, "volume_Å3_per_atom": 27.15, "volume_above_vegards_law_percent": 0.0, "mean_nearest_neighbour_distances_Å": {"Zn–Sb": 2.61, "Zn–As": 2.47, "Sn–Sb": 2.79, "Sn–As": 2.64}}, "ground_state": {"method": "r²SCAN+rVV10", "program": "dft", "energy_above_hull_meV_per_atom": 18}, "notes_on_the_results": {"notes": ["The gap with spin–orbit coupling is HSE06's, less the 0.14 eV that the coupling takes from r²SCAN+rVV10's gap in this cell.", "The structure is the supercell's average, in ZnSnSb2's symmetry, and the atoms lie up to 0.27 Å from its sites. A learned potential took the relaxation's first steps, and DFT finished it.", "The formation energy is relative to hcp Zn, grey Sn, rhombohedral Sb and grey As."]}, "run_times": {"this_property": ["r²SCAN+rVV10 single point, 6 runs (8 atoms): from 6 s (75 k-points, light settings) to 13 s (6×6×6 k-mesh) on 4 vCPUs (AMD EPYC), summing to 54 s.", "r²SCAN+rVV10 relaxation (8 atoms, 75 k-points, 5 steps): 12 s on 4 vCPUs (AMD EPYC).", "r²SCAN+rVV10 single point with band energies, 4 runs (8 atoms, 5×5×5 k-mesh): from 10 s (bands at 10 k-points) to 19 s (bands at 61 k-points) on 4 vCPUs (AMD EPYC), summing to 50 s.", "r²SCAN+rVV10+SOC single point with band energies (8 atoms, 75 k-points, bands at 8 k-points): 11 s on 16 vCPUs (AMD EPYC).", "r²SCAN+rVV10+SOC single point with density of states (8 atoms, 75 k-points, 600-point k-mesh for the density of states): 2.5 min on 4 vCPUs (Intel Xeon 6975P-C).", "The learned potential PET-MAD, first guess at the structure, which DFT may not use (8 atoms): 8 s on 4 vCPUs (AMD EPYC).", "r²SCAN+rVV10 single point, 7 runs (8 atoms): from 7 s (75 k-points, light settings) to 18 s (96 k-points) on 4 vCPUs (AMD EPYC), summing to 87 s.", "r²SCAN+rVV10 relaxation (8 atoms, 5×5×5 k-mesh, 5 steps): 16 s on 4 vCPUs (AMD EPYC).", "r²SCAN+rVV10 relaxation (96 atoms, 2×2×2 k-mesh, 5 steps): 2.7 min on 16 vCPUs (AMD EPYC).", "r²SCAN+rVV10 single point with band energies, 4 runs (8 atoms): from 8 s (147 k-points, bands at 3 k-points) to 18 s (147 k-points, bands at 70 k-points) on 4 vCPUs (AMD EPYC), summing to 47 s.", "r²SCAN+rVV10 single point with band energies (96 atoms, 1 k-point, bands at 1 k-point): 34 s on 16 vCPUs (AMD EPYC).", "The learned potential PET-MAD, relaxations of the shaken end members, with the choice of their supercell (96 atoms): 66 s on 4 vCPUs (AMD EPYC).", "HSE06 single point with band energies, 4 runs (8 atoms, bands at 4 k-points): from 19 s (12 k-points) to 37 s (75 k-points) on 16 vCPUs (AMD EPYC), summing to 1.7 min.", "icet and the learned potential PET-MAD, search for a special quasirandom structure, and its relaxation to start DFT from (96 atoms): 52 s on 4 vCPUs (AMD EPYC).", "r²SCAN+rVV10+SOC single point with band energies, 2 runs (8 atoms, 12 k-points, bands at 4 k-points): 20 to 29 s each on 4 vCPUs (AMD EPYC).", "r²SCAN+rVV10+SOC single point with band energies (96 atoms, 1 k-point, bands at 1 k-point): 2.1 min on 16 vCPUs (AMD EPYC).", "HSE06 single point with unfolded bands (96 atoms, 1 k-point, bands at 1 k-point): 27 min on 32 vCPUs (AMD EPYC).", "Together these used 17 vCPU-hours.", "Of these, the runs added for a random alloy's supercell (methods run: r²SCAN+rVV10, a learned potential, HSE06, r²SCAN+rVV10+SOC) used 17 vCPU-hours.", "A calculation may also rest on runs that weren't added for it.", "Its runs, timed or not, include those on its pure end members."]}}